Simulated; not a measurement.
{"formula": "Sc3IrCu2Al3", "space_group": "P-62m", "property": "orbital make-up of the electronic states", "method": {"name": "r²SCAN, with Löwdin's projections of the states", "program": "our DFT code", "known_error": "In our tests on 61 crystals, our DFT code and VASP agreed within 0.05 eV on a centre and 1 point on a share nine times in ten, but another choice of orbitals often changes a share by 10 to 60% of itself, and typically moves a centre by 0.1 eV, or by 0.3 for an early metal's d and 0.7 for a metal's p."}, "notes": ["Our DFT code projects the states on free atoms' orbitals, made orthogonal by Löwdin's method, and our own script averages over energy, so counts and shares are approximate.", "A shell's centre is the mean energy of the middle 80% of its filled states, over all its element's atoms, and its marks are the means around their 10% and 90% points. Its count includes its share of the bonds, so a formally empty shell has one too.", "Energies are from the Fermi level, and states are counted down to −12 eV, or −17 for Sc 3d and Al 3p. A shell may have gaps between its marks, so its centre is a mean and needn't be a level. Weight in a distant band can pull a mark far out, and the centre too.", "Densities of states are of both spins, and are converged to about 5%, except beside narrow peaks and in dips. Those at the Fermi level are averaged over about 0.1 eV, so beside a steep edge they take in its tail.", "The rest of the states lies in shells that aren't named, such as most elements' outer s, or in no orbital, as between the atoms. Most metals' empty p shells aren't projected on, so their neighbours' counts and shares take in part of that weight.", "The d shell of Sc is wide enough to take in part of the neighbours' states, so its weight in the filled states and at the Fermi level can be too high.", "These states are calculated without spin–orbit coupling, which would split Ir 5d."], "values": {"filled_shells": {"Sc 3d": {"electrons_per_atom": 1.8, "centre_eV": -1.8, "lower_mark_eV": -4.7, "upper_mark_eV": -0.2}, "Ir 5d": {"electrons_per_atom": 8.1, "centre_eV": -3.1, "lower_mark_eV": -4.8, "upper_mark_eV": -1.5}, "Cu 3d": {"electrons_per_atom": 9.7, "centre_eV": -3.48, "lower_mark_eV": -4.0, "upper_mark_eV": -2.9}, "Al 3p": {"electrons_per_atom": 2.5, "centre_eV": -3.03, "lower_mark_eV": -6.4, "upper_mark_eV": -0.4}}, "states_at_the_fermi_level_per_eV_per_atom": 0.77, "mean_states_per_eV_per_atom_in_ranges_from_the_fermi_level": {"−1.5 to 0 eV": 0.57, "−0.3 to 0 eV": 0.78, "0 to 0.3 eV": 0.86, "0 to 1.5 eV": 0.49}, "shares_at_the_fermi_level_percent": {"Sc 3d": 50, "Al 3p": 24, "Ir 5d": 7, "Cu 3d": 3, "the rest": 15}, "states_at_the_fermi_level_per_eV_per_atom_of_its_element": {"Sc 3d": 1.17, "Ir 5d": 0.51, "Cu 3d": 0.11, "Al 3p": 0.55}}, "structure": {"cell": {"a": 6.567, "c": 4.091}, "sites": [["Sc", "3f", 0.4161, 0, 0], ["Ir", "1a", 0, 0, 0], ["Cu", "2d", "1/3", "2/3", 0.5], ["Al", "3g", 0.7579, 0, 0.5]], "relaxed_in": "r²SCAN", "starting_structure": "a calculated one from the Open Quantum Materials Database"}, "ground_state": {"method": "r²SCAN", "program": "our DFT code", "energy_above_hull_meV_per_atom": 56, "magnetic_order": "none"}, "notes_on_the_results": {"notes": ["Within 1.5 eV of the Fermi level the density of states, per eV and atom and averaged over about 0.1 eV, is highest (0.89) at +0.15 eV. It stays above half of that from −0.93 to +0.53 eV. Within 1.5 eV of the Fermi level it is lowest (0.31) at +0.90 eV."]}, "run_times": {"this_property": ["Our DFT code, r²SCAN single point with density of states (9 atoms, 324 k-points, 2,304-point k-mesh for the density of states): 17 s on 16 vCPUs (AMD EPYC)."]}}